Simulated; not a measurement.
{"formula": "NaCa2MnCl8", "space_group": "P2/m", "property": "electric field gradients and quadrupole couplings", "method": {"name": "r²SCAN+U+rVV10 (U = 1.7 eV on Mn)", "program": "dft", "known_error": "In our tests on 74 crystals, none a known magnet or with a U, 83 quadrupole couplings lay typically 10% from the measured ones, but small ones can be far off, and in four salts with nearly degenerate d orbitals Fe's Mössbauer splittings were mostly 1.6 to 3 times too large."}, "notes": ["The gradients are for atoms at rest. Vzz is the tensor's principal value of largest size. A coupling is the size of eQVzz/h, for the isotope's tabulated quadrupole moment Q (Stone, IAEA, INDC(NDS)-0833, 2021). A site's number counts its element's sites in the structure's order.", "The gradients are those of the magnetic state, whose order, uneven filling of the orbitals or slight distortion can give a site a gradient or an asymmetry that the structure's symmetry forbids. Where it makes a site's atoms differ, the largest is given. An NQR line leaves out the hyperfine field of that order, which would split it.", "The remaining notes are on the crystal's structure and ground state.", "In our tests on five chlorides and bromides, the gap in r²SCAN with a U was up to 1.5 eV too narrow.", "r²SCAN+U+rVV10 can choose the wrong magnetic order, or give one to a crystal that really has none."], "caution": "Some of these results are doubtful; see the notes after them.", "values": {"sites": {"Na": {"Vzz_1e21_V_per_m2": 0.8, "asymmetry": 0.57, "isotope": "23Na", "quadrupole_coupling_size_MHz": 2.0, "highest_NQR_line_MHz": 1.05}, "Ca": {"Vzz_1e21_V_per_m2": 2.54, "asymmetry": 0.3, "isotope": "43Ca", "quadrupole_coupling_size_MHz": 2.5, "highest_NQR_line_MHz": 0.532}, "Mn": {"Vzz_1e21_V_per_m2": -3.05, "asymmetry": 0.09, "isotope": "55Mn", "quadrupole_coupling_size_MHz": 24.3, "highest_NQR_line_MHz": 7.28}, "Cl1": {"Vzz_1e21_V_per_m2": -2.27, "asymmetry": 0.05, "Vzz_axis": "at 87° to its shortest bond (to Ca)", "isotope": "35Cl", "quadrupole_coupling_size_MHz": 4.49, "highest_NQR_line_MHz": 2.25}, "Cl2": {"Vzz_1e21_V_per_m2": 7.17, "asymmetry": 0.81, "Vzz_axis": "towards a neighbouring Mn", "isotope": "35Cl", "quadrupole_coupling_size_MHz": 14.2, "highest_NQR_line_MHz": 7.81}, "Cl3": {"Vzz_1e21_V_per_m2": 16.5, "asymmetry": 0.21, "Vzz_axis": "towards a neighbouring Mn", "isotope": "35Cl", "quadrupole_coupling_size_MHz": 32.6, "highest_NQR_line_MHz": 16.4}}}, "structure": {"cell": {"a": 5.941, "b": 7.94, "c": 6.427, "beta": 91.32}, "sites": [["Na", "1a", 0, 0, 0], ["Ca", "2l", 0.5, 0.2549, 0.5], ["Mn", "1b", 0, 0.5, 0], ["Cl", "2m", 0.2726, 0, 0.6697], ["Cl", "2n", 0.2441, 0.5, 0.6651], ["Cl", "4o", 0.2277, 0.2891, 0.1403]], "relaxed_in": "r²SCAN+U+rVV10 (U = 1.7 eV on Mn)", "starting_structure": "a calculated one from the Alexandria database"}, "ground_state": {"method": "r²SCAN+U+rVV10", "program": "dft", "energy_above_hull_meV_per_atom": 40, "magnetic_order": "antiferromagnetic"}, "notes_on_the_results": {"notes": ["By Löwdin's projections, Cl1's p orbital along the axis of Vzz holds 1.90 electrons, and the two across it 1.85 each on average; Cl2's p orbital along the axis of Vzz holds 1.80 electrons, and the two across it 1.89 each on average; Cl3's p orbital along the axis of Vzz holds 1.67 electrons, and the two across it 1.92 each on average. These counts move charge from anions to cations, so they compare only between sites with like neighbours, and to about 0.03 electron. In our tests such counts followed large changes of a gradient, but not always those of about 10%.", "Where the asymmetry is near 1, Vzz's sign and axis say little.", "The remaining notes are on the crystal's structure and ground state.", "The electrons with a U may settle in several states, and this is the lowest that a search found in this cell."]}, "run_times": {"this_property": ["r²SCAN+U+rVV10 single point with electric field gradients (24 atoms, 72 k-points, spin-polarised): 63 s on 16 vCPUs (Intel Xeon).", "r²SCAN+U+rVV10 single point (24 atoms, 72 k-points, spin-polarised): 67 s on 16 vCPUs (Intel Xeon).", "Together these used 35 vCPU-minutes."]}}